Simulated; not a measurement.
{"formula": "Rb3HClF", "space_group": "P2_1/m", "property": "electric field gradients and quadrupole couplings", "method": {"name": "r²SCAN+rVV10", "program": "dft", "known_error": "In our tests on 74 crystals, 83 quadrupole couplings of various elements lay typically 10% from the measured ones, and within 25% four times in five, though small ones can be far off."}, "notes": ["The gradients are for atoms at rest. Vzz is the tensor's principal value of largest size. A coupling is the size of eQVzz/h, for the isotope's tabulated quadrupole moment Q (Stone, IAEA, INDC(NDS)-0833, 2021). A site's number counts its element's sites in the structure's order.", "Our tests had no ²H.", "The remaining notes are on the crystal's structure and ground state.", "The gap in r²SCAN+rVV10 is typically 20 to 30% too narrow, by our tests."], "values": {"sites": {"Rb1": {"Vzz_1e21_V_per_m2": -3.57, "asymmetry": 0.17, "isotope": "87Rb", "quadrupole_coupling_size_MHz": 11.5, "highest_NQR_line_MHz": 5.8}, "Rb2": {"Vzz_1e21_V_per_m2": -2.12, "asymmetry": 0.4, "isotope": "87Rb", "quadrupole_coupling_size_MHz": 6.85, "highest_NQR_line_MHz": 3.52}, "Rb3": {"Vzz_1e21_V_per_m2": -2.74, "asymmetry": 0.15, "isotope": "87Rb", "quadrupole_coupling_size_MHz": 8.86, "highest_NQR_line_MHz": 4.45}, "H": {"Vzz_1e21_V_per_m2": 0.016, "asymmetry": 0.6, "isotope": "2H", "quadrupole_coupling_size_MHz": 0.0011, "highest_NQR_line_MHz": 0.001}, "Cl": {"Vzz_1e21_V_per_m2": -0.28, "asymmetry": 0.14, "Vzz_axis": "along b", "isotope": "35Cl", "quadrupole_coupling_size_MHz": 0.543, "highest_NQR_line_MHz": 0.273}, "F": {"Vzz_1e21_V_per_m2": -0.26, "asymmetry": 0.63}}}, "structure": {"cell": {"a": 7.403, "b": 4.272, "c": 10.901, "beta": 102.38}, "sites": [["Rb", "2e", 0.0377, 0.25, 0.1613], ["Rb", "2e", 0.2209, 0.25, 0.5164], ["Rb", "2e", 0.5637, 0.25, 0.1655], ["H", "2e", 0.2368, 0.25, 0.9489], ["Cl", "2e", 0.653, 0.25, 0.6884], ["F", "2e", 0.8709, 0.25, 0.3572]], "relaxed_in": "r²SCAN+rVV10", "starting_structure": "a calculated one from the Alexandria database"}, "ground_state": {"method": "r²SCAN+rVV10", "program": "dft", "energy_above_hull_meV_per_atom": 28, "magnetic_order": "none"}, "notes_on_the_results": {"notes": ["By Löwdin's projections, Cl's p orbital along the axis of Vzz holds 1.94 electrons, and the two across it 1.94 each on average. These counts move charge from anions to cations, so they compare only between sites with like neighbours, and to about 0.03 electron. In our tests an imbalance of under 0.2 electron followed the gradient poorly."]}, "run_times": {"this_property": ["r²SCAN+rVV10 single point with electric field gradients (12 atoms, 120 k-points): 4 s on 16 vCPUs (AMD EPYC).", "r²SCAN+rVV10 single point (12 atoms, 120 k-points): 5 s on 16 vCPUs (AMD EPYC).", "Together these used 2.4 vCPU-minutes."]}}